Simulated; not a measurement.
{"formula": "Rb2AgF6", "space_group": "I4/mmm", "property": "relaxed structure and formation energy", "method": {"name": "r²SCAN", "program": "dft", "known_error": "On oxides and halides in our tests, it missed measured formation enthalpies by 0.07 eV per atom and volumes by 1% on average. Its competing phases and elements may have used any of our builds. Put on one zero, their energies agreed within 0.13 meV per atom in nine of ten, but about one magnetic run in fifty ended in another state."}, "notes": ["A learned potential took the relaxation's first steps, and DFT finished it. No distortion of lower symmetry was looked for, except any that an order of spins or orbitals brings, so the crystal may be unstable against one.", "The hull is built from a list of measured and predicted phases of these elements, in the same method. Most of those were relaxed by a learned potential and then loosely by DFT, which in a few left the potential's cell as it was.", "In our tests the cohesive energies of 22 transition metals missed by 0.4 eV per atom on average, and a compound carries its elements' errors in proportion.", "A label such as F1 counts that element's sites, in the structure's order.", "The formation energy is relative to bcc Rb, fcc Ag and F₂ molecules.", "Its gap is called direct or indirect in the zone of the magnetic cell, which is twice as large as the crystal's primitive cell and folds its bands.", "r²SCAN can choose the wrong magnetic order, or give one to a crystal that really has none."], "caution": "Some of these results are doubtful; see the notes after them.", "values": {"formation_energy_eV_per_atom": -2.013, "energy_above_hull_meV_per_atom": 8, "cohesive_energy_eV_per_atom": 3.08, "band_gap_eV": 0.57, "gap_is_direct": false, "least_direct_gap_eV": 0.6, "density_g_per_cm3": 4.12, "volume_Å3_per_atom": 17.6, "magnetic_order": "antiferromagnetic", "kind_of_order_is_decided_in_this_method": true, "net_moment_μB_per_formula_unit": 0.0, "dimensions_of_bonding": 3, "is_polar": false, "nearest_neighbours_Å": {"Ag–F": 1.92, "Rb–F": 2.96}, "neighbours": {"Rb": "12 F (4 at 2.96 and 8 at 3.09 Å) [RbF₁₂ cuboctahedron]", "Ag": "6 F (4 at 1.92 and 2 at 2.09 Å) [AgF₆ octahedron]", "F1": "1 Ag at 2.09 Å and 4 Rb at 2.96 Å", "F2": "1 Ag at 1.92 Å and 4 Rb at 3.09 Å"}, "shortest_distances_of_other_pairs_Å": {"Rb–Ag": 3.72}, "lowest_mixture_of_other_formulas": [{"formula": "Rb3AgF7", "space_group": "P4/mbm", "share_of_atoms": 0.611, "formation_energy_eV_per_atom": -2.163, "structure_is_from": "Alexandria"}, {"formula": "RbAgF5", "space_group": "C2/m", "share_of_atoms": 0.389, "formation_energy_eV_per_atom": -1.688, "structure_is_from": "our own calculations"}], "energy_above_that_mixture_meV_per_atom": -34}, "structure": {"cell": {"a": 5.918, "c": 9.046}, "sites": [["Rb", "4d", 0, 0.5, 0.25], ["Ag", "2a", 0, 0, 0], ["F", "4e", 0, 0, 0.2312], ["F", "8h", 0.23, 0.23, 0]], "relaxed_in": "r²SCAN", "before_relaxation": {"source": "a calculated one from the Alexandria database", "space_group": "Fm-3m", "cell": {"a": 8.782}, "sites": [["Rb", "8c", 0.25, 0.25, 0.25], ["Ag", "4a", 0, 0, 0], ["F", "24e", 0.2301, 0, 0]]}}, "notes_on_the_results": {"notes": ["The crystal's relaxation began in space group Fm-3m with 9 atoms in the primitive cell, and didn't keep that symmetry.", "The crystal lies 8 meV per atom above another structure of this formula, one from OQMD in space group C2/m. That structure has a formation energy of −2.020 eV per atom and 16.5 Å³ per atom, and is listed with 9 atoms in its primitive cell. On its own mesh of k-points, that structure's gap is 0.6 eV in r²SCAN (a full calculation may find another magnetic order, and a gap that differs by about 1 eV).", "The starting structure's symmetry leaves electrons in a partly filled degenerate level, so strains that split it were tried too, and led to this state.", "Without a U, the gap in r²SCAN of a compound with moments on an open d shell can be several times too narrow."]}, "run_times": {"relaxation_and_ground_state": ["The learned potential PET-MAD, first guess at the structure, which DFT may not use (9 atoms): 14 s on 4 vCPUs (AMD EPYC).", "r²SCAN single point, 18 runs: from 7 s (9 atoms, 128 k-points, spin-polarised, light settings) to 23 s (18 atoms, 54 k-points, spin-polarised, light settings) on 4 vCPUs, summing to 3.2 min.", "r²SCAN single point, 2 runs (spin-polarised): 13 s (18 atoms, 128 k-points) and 15 s (36 atoms, 32 k-points, light settings) on 16 vCPUs (Intel Xeon).", "r²SCAN relaxation (9 atoms, 6×6×6 k-mesh, spin-polarised, 5 steps): 8 s on 4 vCPUs (AMD EPYC).", "r²SCAN relaxation (9 atoms, 6×6×6 k-mesh, spin-polarised, 9 steps): 14 s on 16 vCPUs (Intel Xeon).", "r²SCAN single point with band energies, 2 runs (18 atoms, 128 k-points, spin-polarised): 10 s (bands at 21 k-points) and 15 s (bands at 63 k-points) on 16 vCPUs (Intel Xeon).", "Together these used 32 vCPU-minutes."]}}